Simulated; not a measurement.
{"fragment": "cyclo[CH2CH2CH2CH2CH2CH2CHCH]", "formula": "C8H14", "face": "PtSi(011)", "about": "Part of a network of reactions for the thermal atomic layer deposition of PtSi on itself. The slab was cut from the crystal at rev-vdW-DF2's lattice (a = 5.657, b = 3.626, c = 5.967 Å), and is 8.2 Å thick, with its lowest 50% of atoms held and Si outermost. In rev-vdW-DF2 it had the lowest surface energy of 37 endings of 9 low-index faces that aren't polar, each in its smallest cell, at chemical potentials midway between those of the film's equilibria with its two neighbouring solids. In rev-vdW-DF2's tests of this slab with Cl, CO and an adatom, a finer k-mesh than the energies' moved an energy of adsorption by up to 0.02 eV (1.4%), and more held layers by 0.11 eV (9.7%), where the percentages are of those energies' mean size.", "method": "Plane-wave PAW DFT. rev-vdW-DF2 made the structures and vibrations, from starts that learned potentials proposed, and r²SCAN+rVV10, optB88-vdW and RPBE are single points on those structures. optB88-vdW is close kin to rev-vdW-DF2, so their agreement shows little, and RPBE has no dispersion, so it binds large fragments too weakly. A star marks what is adsorbed. Each fragment is alone in its cell on a clean face, where a film that grows is crowded and rough. Energies are electronic, with no zero-point energy unless they say so. The slab is Pt48Si48, with its lowest 48 atoms held, in a cell of 1.58 nm² by 27.5 Å, with a dipole correction. Its k-mesh is 2×2 shifted for structures and 2×2 shifted for energies, which are extrapolated from a Gaussian smearing of 0.2 eV. Each energy had a search for lower electronic states. rev-vdW-DF2's also tested for a magnet, and the other methods have spin only where it found one. Free molecules and solids were relaxed in rev-vdW-DF2 too, in cells and meshes of their own, and each method has one cutoff for them and the slab. Atoms count as bonded within 1.22 times the sum of their covalent radii plus 0.1 Å, and hollows of different stacking aren't told apart. Wavenumbers are with the slab held still, so by the reduced mass the stretch of a bond to one of its atoms is too low, by up to about half where that atom is much the lighter.", "search": "The learned potential PET-MAD relaxed 112 starts, which were made by docking it at random sites. It then tried 96 changes to the lowest. Another learned potential relaxed 144 more starts. DFT relaxed 3 of the proposed structures.", "known_errors": ["Against 9 binding energies of H, O and small molecules on Ru, Rh and Ir, derived from measurements, the mean absolute error was 0.33 eV (29% of the mean size) in rev-vdW-DF2, 0.49 (43%) in r²SCAN+rVV10, 0.33 (29%) in optB88-vdW and 0.29 (25%) in RPBE. In rev-vdW-DF2, all of them were too strong. RPBE's error is mostly that of NH₃ and two alkanes, which it binds too weakly or not at all. In rev-vdW-DF2, 7 differences between them of over 0.2 eV (0.61 on average) were 25% off, and 100% had the right sign. So rev-vdW-DF2 missed our pass mark (0.2 eV and 25%, with differences under 50% off and 85% right in sign). Trends between faces are barely tested. No measured case had a halogen, a precursor or a large ligand, or was on Mo or a compound.", "A random 75 early fragments were searched again, about three times as hard and from another seed. In rev-vdW-DF2 that found a state over 0.1 eV lower (3% of a mean formation energy) in 6 of them, by at most 0.8 eV. The larger ones among them had had about 50 to 65 starts on PET-MAD, where later ones have 112."], "adsorption_energy_eV": {"reaction": "cyclo[CH2CH2CH2CH2CH2CH2CHCH](g) → cyclo[CH2CH2CH2CH2CH2CH2CHCH]*", "rev-vdW-DF2": -1.88, "r²SCAN+rVV10": -2.23, "optB88-vdW": -1.91, "RPBE": -0.93, "range": "1.30 eV, 75% of their mean size (0.35 eV without RPBE)", "signs": "agree"}, "formation_energy_eV": {"reaction": "8 CH4(g) → cyclo[CH2CH2CH2CH2CH2CH2CHCH]* + 9 H2(g)", "rev-vdW-DF2": 4.98, "r²SCAN+rVV10": 5.5, "optB88-vdW": 4.92, "RPBE": 7.14, "range": "2.22 eV, 39% of their mean size (0.58 eV without RPBE)", "signs": "agree"}, "desorption": {"about": "Whole, by detailed balance with an ideal gas, assuming that every collision sticks with no barrier, on 15 sites a nm². It may react sooner. The adsorbate's atoms vibrate harmonically on a rigid slab, with imaginary modes and those under 50 cm⁻¹ raised to that, which understates the entropy of what is loosely bound.", "°C": [200, 300, 400], "rev-vdW-DF2_zero_point_change_on_adsorbing_eV": 0.04, "free_energy_of_adsorption_at_10_Pa_eV": {"rev-vdW-DF2": [-0.43, -0.14, 0.15], "r²SCAN+rVV10": [-0.78, -0.49, -0.2], "optB88-vdW": [-0.46, -0.17, 0.12], "RPBE": [0.52, 0.81, 1.11]}, "log10_rate_constant_per_s": {"rev-vdW-DF2": [-0.7, 2.6, 4.9], "r²SCAN+rVV10": [-4.4, -0.4, 2.3], "optB88-vdW": [-1.0, 2.4, 4.7], "RPBE": [9.4, 11.0, 12.1], "range": [13.8, 11.4, 9.8], "range_without_RPBE": [3.7, 3.0, 2.6]}}, "in_rev-vdW-DF2": {"bonded": "C to 1 Si (×2)", "bonds_to_the_slab_Å": {"C1–Si(s)": [1.95], "C3–Si(s)": [1.95]}, "own_bonds_Å": {"C1–C3": 1.57, "C3–C5": 1.54, "C5–C8": 1.54, "C8–C11": 1.54, "C11–C14": 1.54, "C14–C17": 1.53, "C1–C20": 1.54, "C17–C20": 1.53}, "bader_charge_e": -1.06, "bader_charges_e": {"C1": -0.58, "C3": -0.58, "C5": 0.04, "C8": 0.04, "C11": 0.05, "C14": 0.05, "C17": 0.05, "C20": 0.04}, "work_function_eV": {"clean": 5.07, "with_it": 4.57}, "largest_move_of_a_slab_atom_Å": 0.25, "wavenumbers_cm-1": "29 63 70 112 172 178 204 261 287 327 353 373 459 499 568 676 726 762 781 807 825 886 913 931 966 988 1018 1040 1064 1084 1097 1115 1134 1175 1211 1217 1243 1268 1282 1284 1317 1326 1328 1339 1349 1357 1417 1418 1430 1434 1447 1454 2888 2890 2913 2914 2921 2926 2931 2935 2939 2945 2957 2960 2965 2973", "poses_and_their_eV_above_it_on_the_structures_mesh": [["C to 1 Si (×2)", 0.0], ["C to 1 Si (×2)", 0.04], ["C to 1 Si (×2)", 0.1]], "structure_Å": "C1 0.00 0.00 1.75; H2 0.90 -0.55 2.08; C3 -1.20 -1.01 1.77; H4 -2.10 -0.49 2.15; C5 -0.93 -2.27 2.62; H6 -0.02 -2.76 2.23; H7 -1.75 -2.99 2.46; C8 -0.77 -2.10 4.15; H9 -1.69 -1.67 4.57; H10 -0.71 -3.12 4.56; C11 0.46 -1.30 4.62; H12 0.87 -1.78 5.52; H13 1.25 -1.37 3.87; C14 0.19 0.18 4.99; H15 -0.27 0.20 5.99; H16 1.15 0.70 5.09; C17 -0.73 0.98 4.06; H18 -0.91 1.96 4.53; H19 -1.72 0.49 4.02; C20 -0.22 1.24 2.64; H21 -0.95 1.91 2.14; H22 0.72 1.81 2.69; Si(s) 0.46 0.65 -0.03; Si(s) -1.69 -1.63 -0.02"}, "run_times": ["a search for a fragment's poses with the learned potential PET-MAD (118 atoms): 707 s on 16 vCPUs (AMD EPYC).", "relaxations with a learned potential, and not DFT (118 atoms): 23 s on one shared H100.", "rev-vdW-DF2 relaxation of a slab, 4 runs (96 to 118 atoms): 43 to 794 s each on 16 vCPUs (AMD EPYC, Intel Xeon).", "rev-vdW-DF2 single point on a slab, with a search for lower electronic states, 3 runs (96 to 118 atoms): 36 to 809 s each on 16 vCPUs (AMD EPYC, Intel Xeon).", "r²SCAN+rVV10 single point on a slab, with a search for lower electronic states, 2 runs (96 to 118 atoms): 139 to 534 s each on 16 vCPUs (AMD EPYC, Intel Xeon).", "optB88-vdW single point on a slab, with a search for lower electronic states, 2 runs (96 to 118 atoms): 39 to 65 s each on 16 vCPUs (AMD EPYC).", "RPBE single point on a slab, with a search for lower electronic states, 2 runs (96 to 118 atoms): 25 to 37 s each on 16 vCPUs (AMD EPYC).", "rev-vdW-DF2 force constants of an adsorbate by finite differences in the DFT code, 4 runs (118 atoms): 914 to 3,026 s each on 16 vCPUs (AMD EPYC, Intel Xeon)."]}